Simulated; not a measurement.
{"formula": "BaMgSiO4", "space_group": "P6_3", "property": "surface energy and band edges", "of": {"face": "(1 0 -1 1)", "terminations": ["SiO, with BaO2 at 0.14 Å beneath it as cut", "O, with Mg at 0.25 Å beneath it as cut"]}, "method": {"name": "r²SCAN on a slab", "program": "dft"}, "notes": ["The cut parts a slightly buckled plane of atoms, and a face that ends in the whole plane can have very different values.", "The cut breaks 11.1 Ba–O (2.71 to 3.11 Å), 4.6 Mg–O (1.92 to 1.94 Å) and 1.9 Si–O (1.63 Å) bonds per nm², for the two new faces together.", "The slab's two sides differ, so its energy and stress are their means, and any pair of numbers is in the order of the terminations.", "The slab is bare and stoichiometric. A learned potential (PET-OMat) chose its cut.", "The remaining notes are on the crystal's structure and ground state.", "The gap in r²SCAN is typically 20 to 30% too narrow, by our tests."], "caution": "Some of these results are doubtful; see the notes after them.", "values": {"mean_surface_energy_J_per_m2": null, "ionisation_energy_eV": null, "electron_affinity_eV": null}, "structure": {"cell": {"a": 9.128, "c": 8.757}, "sites": [["Ba", "2a", 0, 0, 0], ["Ba", "2b", "1/3", "2/3", 0.0172], ["Ba", "2b", "1/3", "2/3", 0.5247], ["Mg", "6c", 0.0124, 0.3317, 0.2132], ["Si", "6c", 0.0116, 0.3398, 0.8179], ["O", "6c", 0.0619, 0.3498, 0.9982], ["O", "6c", 0.0908, 0.236, 0.7326], ["O", "6c", 0.0939, 0.5343, 0.7568], ["O", "6c", 0.194, 0.7632, 0.3005]], "relaxed_in": "r²SCAN", "starting_structure": "a calculated one from the Materials Project", "slab": {"atoms": 126, "thickness_A": 17.6, "surface_cell": {"a": 9.13, "b": 12.65, "gamma": 68.9}}}, "ground_state": {"method": "r²SCAN", "program": "dft", "energy_above_hull_meV_per_atom": 22, "magnetic_order": "none"}, "notes_on_the_results": {"notes": ["Those differ slightly, which adds to the error of any difference between the runs, and can by itself fail a check.", "As cut, the slab has an electric field inside, from a polar cut or from charge that passes between its sides, and it wasn't relaxed. Another termination of this face needn't have one. Such a field tilts a slab's levels, and makes its energy depend on its thickness. So its figures are unreliable, and none is given as a value."], "on_the_method": {"known_error": "None applies, since it gives no value."}}, "run_times": {"this_property": ["The learned potential PET-OMat, first guess at the structure, which DFT may not use (42 atoms): 13 s on 4 vCPUs (AMD EPYC).", "The learned potential PET-OMat, screening and relaxations of candidate slabs, 6 runs: from 2.2 min (at most 128 atoms, 1 face) to 9.5 min (at most 128 atoms, 7 faces) on 16 vCPUs, summing to 31 min.", "r²SCAN single point, 2 runs (126 atoms, cell with vacuum): 5.7 min (9 k-points) and 9.6 min (36 k-points) on 16 vCPUs (Intel Xeon).", "r²SCAN single point, 5 runs (42 atoms): from 31 s (24 k-points) to 59 s (30 k-points) on 4 vCPUs (Intel Xeon), summing to 3.7 min.", "r²SCAN single point, 15 runs: from 44 s (126 atoms, 9 k-points, cell with vacuum) to 24 min (210 atoms, 25 k-points, cell with vacuum) on 16 vCPUs, summing to 91 min.", "r²SCAN relaxation in a fixed cell, 4 runs (4 k-points, cell with vacuum): from 25 s (84 atoms, 7 steps) to 5.0 min (210 atoms, 8 steps) on 16 vCPUs, summing to 7.8 min.", "r²SCAN single point with band energies, 2 runs (bands at 14 k-points, cell with vacuum): 1.8 min (126 atoms, 9 k-points) and 5.3 min (210 atoms, 6 k-points) on 16 vCPUs (AMD EPYC).", "r²SCAN single point with band energies, 2 runs (42 atoms, bands at 1 k-point): 15 s (12 k-points) and 57 s (3×3×3 k-mesh) on 4 vCPUs (Intel Xeon).", "HSE06 single point with band energies (42 atoms, 12 k-points, bands at 1 k-point): 2.0 min on 16 vCPUs (Intel Xeon).", "Together these used 41 vCPU-hours.", "These runs were for 7 cuts of its faces together."]}}